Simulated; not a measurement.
{"formula": "Sc3PdPt2Ga3", "space_group": "P-62m", "property": "plasma frequency and Fermi velocity", "method": {"name": "r²SCAN", "program": "The DFT code and BoltzTraP2 26.3.1", "known_error": "In our tests on 28 metals, its plasma frequencies missed the measured ones by 13% in the median and were mostly too high, most of all in the magnets Fe and FeSn, at 1.7 and 2.6 times the measured."}, "notes": ["BoltzTraP2 interpolated the bands from 294 irreducible k-points. The sums over the Fermi surface are at 300 K, without spin–orbit coupling. The plasma frequency is Drude's, unscreened. All electrons are taken to have one mean free path λ, which isn't calculated. Correlations that make electrons heavier are left out."], "structure": {"cell": {"a": 7.275, "c": 3.37}, "sites": [["Sc", "3f", 0.3987, 0, 0], ["Pd", "1a", 0, 0, 0], ["Pt", "2d", "1/3", "2/3", 0.5], ["Ga", "3g", 0.7276, 0, 0.5]], "relaxed_in": "r²SCAN", "starting_structure": "a calculated one from the Open Quantum Materials Database"}, "values": {"plasma_frequency_eV": 3.95, "rms_fermi_velocity_1e5_m_per_s": 4.15, "resistivity_times_mean_free_path_1e-16_ohm_m2": 14.6, "lowest_plasma_frequency_eV": 3.18, "highest_plasma_frequency_eV": 5.14, "resistivity_times_mean_free_path_along_best_axis_1e-16_ohm_m2": 8.43, "resistivity_times_mean_free_path_along_worst_axis_1e-16_ohm_m2": 22.8}, "ground_state": {"method": "r²SCAN", "program": "dft", "energy_above_hull_meV_per_atom": 0, "magnetic_order": "none"}, "notes_on_the_results": {"notes": ["The plasma frequency is 3.18 eV in the ab plane and 5.14 along c, with a root mean square of 3.95. On their own k-mesh, these sums have 0.59 states per eV and atom at the Fermi level.", "The resistivity times λ is 22.8 × 10⁻¹⁶ Ω m² in the ab plane and 8.43 along c, with a harmonic mean of 14.6."]}, "run_times": {"this_property": ["r²SCAN single point with band energies, 2 runs (9 atoms, 432 k-points): 30 s (bands at 64 k-points) and 35 s (bands at 120 k-points) on 4 vCPUs (AMD EPYC).", "r²SCAN single point with band energies, 3 runs (9 atoms, 432 k-points): from 16 s (bands at 294 k-points) to 20 s (bands at 320 k-points) on 16 vCPUs (AMD EPYC), summing to 56 s.", "BoltzTraP2, band interpolation and Boltzmann transport, 3 runs (9 atoms, 6 bands): from 9 s (64 irreducible k-points) to 11 s (294 irreducible k-points) on 4 vCPUs (AMD EPYC), summing to 30 s.", "Together these used 21 vCPU-minutes."]}}